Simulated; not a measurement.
{"formula": "P3N3Cl3F3", "space_group": "Cmc2_1", "property": "band gap under pressure", "method": {"name": "r²SCAN+rVV10, from cells of slightly less and more volume with the shape and atoms relaxed, at 0 K", "program": "dft", "known_error": "In our tests of r²SCAN on nine mostly stiff crystals without moments, the gap's dE/d ln V was on average 1.0 eV from the measured one and its dE/dP 7 meV per GPa, though a soft crystal's error per GPa can be many times that."}, "notes": ["Its molecules, chains or layers are only weakly bound to one another, so the modulus, and any slope per GPa, is rough.", "The remaining notes are on the crystal's structure and ground state.", "In a crystal of molecules, the gap in r²SCAN+rVV10 was typically 35 to 45% narrower than by G₀W₀ in our tests."], "caution": "Some of these results are doubtful; see the notes after them.", "values": {"gap_slope_with_pressure_meV_per_GPa": 82.7, "gap_slope_with_log_volume_eV": -0.94, "least_direct_gap_slope_with_log_volume_eV": -1.23, "hydrostatic_bulk_modulus_GPa": 11.4}, "structure": {"cell": {"a": 12.408, "b": 9.254, "c": 7.467}, "sites": [["P", "4a", 0, 0.1639, 0], ["P", "8b", 0.1109, 0.3087, 0.2621], ["N", "4a", 0, 0.3639, 0.3408], ["N", "8b", 0.1089, 0.1999, 0.0991], ["Cl", "4a", 0, 0.2442, 0.7529], ["Cl", "8b", 0.2079, 0.4738, 0.2092], ["F", "4a", 0, 0.0005, 0.9563], ["F", "8b", 0.1742, 0.2357, 0.4153]], "relaxed_in": "r²SCAN+rVV10", "starting_structure": "a measured one from the Crystallography Open Database"}, "ground_state": {"method": "r²SCAN+rVV10", "program": "dft", "energy_above_hull_meV_per_atom": 24, "band_gap_eV": 5.89, "magnetic_order": "none"}, "notes_on_the_results": {"notes": ["With 2% less and more volume (steps of 0.02 in ln V), and the shape and atoms relaxed, the pressure changes by +0.25 and −0.21 GPa, which is a bulk modulus of 11.4 GPa. Each 1% of volume changes a by 0.23%, b by 0.41% and c by 0.36%.", "The r²SCAN+rVV10 gap changes by +20 meV when squeezed and by −18 meV when stretched, so dE/d ln V is −0.94 eV and dE/dP is 82.7 meV per GPa.", "The least direct gap changes by +26 meV when squeezed and by −23 meV when stretched, so its dE/d ln V is −1.23 eV and its dE/dP is 108.2 meV per GPa.", "A slope of under 1 eV in the volume is within the method's error, so even its sign is unsure.", "The remaining notes are on the crystal's structure and ground state.", "Its volume ends 9% smaller than in the measured structure from which it began. The calculation leaves out thermal and zero-point expansion."]}, "run_times": {"this_property": ["r²SCAN+rVV10 relaxation in a fixed cell, 8 runs (24 atoms, 105 k-points): from 8 s (1 step) to 71 s (7 steps) on 16 vCPUs, summing to 3.4 min.", "r²SCAN+rVV10 single point with band energies, 3 runs (24 atoms, 3×3×3 k-mesh, bands at 25 k-points): 7 to 15 s each on 16 vCPUs, summing to 30 s.", "Together these used 62 vCPU-minutes."]}}